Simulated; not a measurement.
{"formula": "In", "space_group": "Fm-3m", "property": "relaxed structure and formation energy", "method": {"name": "r²SCAN", "program": "dft", "known_error": "On elements in our tests, it missed measured volumes by 1.5% on average. Its competing phases and elements may have used one too. Put on one zero, their energies agreed within 0.13 meV per atom in nine of ten, but about one magnetic run in fifty ended in another state."}, "notes": ["The hull is built from a list of measured and predicted phases of these elements, in the same method. Most of those were relaxed by a learned potential and then loosely by DFT, which in a few left the potential's cell as it was.", "The states at the Fermi level are averaged over about 0.1 eV."], "values": {"formation_energy_eV_per_atom": 0.0, "cohesive_energy_eV_per_atom": 2.4, "band_gap_eV": 0.0, "states_at_fermi_level_per_eV_per_atom": 0.44, "unenhanced_sommerfeld_coefficient_mJ_per_K2_per_mol_of_atoms": 1.03, "density_g_per_cm3": 7.27, "volume_Å3_per_atom": 26.24, "magnetic_order": "none", "dimensions_of_bonding": 3, "is_polar": false, "nearest_neighbours_Å": {"In–In": 3.34}, "neighbours": {"In": "12 In at 3.34 Å [cuboctahedron]"}}, "measured": ["Measured at an unlisted temperature, in space group I4/mmm: a = 3.251 Å and c = 4.947 Å (Moshopoulou et al., Acta Crystallographica B, 2006; COD 2100456). The relaxed volume is 0.4% larger. The relaxed crystal is more symmetric than the measured one: its cell's shape differs by strains of up to 4.9%.", "The measured positron lifetime in the perfect crystal is 193 ps, for the crystal whose published structure has space group I4/mmm (quoted by Zhang et al., arXiv:1505.00340, 2015).", "The measured bulk modulus is 41.8 GPa, at room temperature, by x-ray diffraction under pressure, on a powder, for the crystal whose published structure has space group I4/mmm (Takemura, Physical Review B, 1991).", "The measured isotropic Young's modulus is 12.7 GPa, for the crystal whose published structure has space group I4/mmm (quoted by Mallakpour et al., Journal of Materials Research, 2021).", "The measured isotropic Poisson's ratio is 0.45, by an ultrasonic pulse-echo method, on a polycrystal, for the crystal whose published structure has space group I4/mmm (Kim and Ledbetter, Materials Science and Engineering A, 1998).", "The measured Debye temperature is 108 K, from ultrasonic elastic constants, on a polycrystal, for the crystal whose published structure has space group I4/mmm (Kim and Ledbetter, Materials Science and Engineering A, 1998).", "The measured melting point is 430 K, for the crystal whose published structure has space group I4/mmm (assessed by Stimson, Journal of Research of the National Bureau of Standards A: Physics and Chemistry, 1961).", "The measured heat capacity is 26.7 J/(K·mol of atoms), at 298.15 K, from a thermochemical table, for the crystal whose published structure has space group I4/mmm (quoted by the CRC Handbook of Chemistry and Physics, 2000).", "The measured standard entropy is 57.8 J/(K·mol of atoms), at 298.15 K, from a thermochemical table, for the crystal whose published structure has space group I4/mmm (quoted by the CRC Handbook of Chemistry and Physics, 2000).", "The measured linear thermal expansion is 32 × 10⁻⁶/K, at 293 K, from a compilation of the literature, on a polycrystal, for the crystal whose published structure has space group I4/mmm (assessed by Corruccini and Gniewek, NBS Monograph 29, 1961).", "The measured resistivity is 8.8 μΩ cm, at room temperature, for the crystal whose published structure has space group I4/mmm (quoted by Gall, 2016).", "The measured superconducting critical temperature is 3.4 K, on a bulk sample, for the crystal whose published structure has space group I4/mmm (quoted by Zadorozhny and Liu, arXiv:cond-mat/0110281, 2001).", "The measured Sommerfeld coefficient is 1.69 mJ/K² per mole of formula units, from the heat capacity, for the crystal whose published structure has space group I4/mmm (quoted by Wikipedia).", "The measured work function is 4.12 eV, on a polycrystal, for the crystal whose published structure has space group I4/mmm (quoted by Tran et al., arXiv:1902.07811, 2019).", "The measured quadrupole coupling of its In atoms is 45.24 MHz, for ¹¹⁵In, at 4.2 K, by nuclear quadrupole resonance, on a polycrystal, for the crystal whose published structure has space group I4/mmm (quoted by Vianden, in a table of electric field gradients in metals).", "The measured formation enthalpy of a vacancy is 0.55 eV, by positron annihilation, for the crystal whose published structure has space group I4/mmm (quoted from Kraftmakher's compilation).", "Measured on In (I4/mmm): Sommerfeld coefficient 1.672 mJ/(K²·mol of atoms).", "Measured on In (I4/mmm): Sommerfeld coefficient 1.66 mJ/(K²·mol of atoms).", "Measured on In (body-centered tetragonal, I4/mmm): Sommerfeld coefficient 1.69 mJ/(K²·mol of atoms).", "Measured on In (I4/mmm): band gap 0 eV (a metal, no gap).", "Measured on In (phase not stated): band gap 0 eV (a metal, no gap).", "Measured on In (tetragonal, I4/mmm): cohesive energy 2.52 eV per atom.", "Measured on In (I4/mmm): cohesive energy 244 kJ/mol (heat of atomization at 298 K).", "Measured on In (face-centred tetragonal, I4/mmm): density 7.3 g/cm³ (293.2 K).", "Measured on In (A6, I4/mmm): density 7.31 g/cm³ (298 K).", "Measured on In (face-centred tetragonal, I4/mmm): density 7.29 g/cm³ (293 K, X-ray diffraction).", "Measured on In (I4/mmm): volume 25.49 Å³/atom (diffraction).", "Measured on In (I4/mmm): volume 26.14 Å³/atom (diffraction)."], "structure": {"cell": {"a": 4.717}, "sites": [["In", "4a", 0, 0, 0]], "relaxed_in": "r²SCAN", "before_relaxation": {"source": "a calculated one from the Alexandria database", "space_group": "C2/m", "cell": {"a": 5.8, "b": 3.325, "c": 5.697, "beta": 96.65}, "sites": [["In", "4i", 0.1701, 0, 0.25]]}}, "notes_on_the_results": {"notes": ["DFT reaches this structure both by itself and after a learned potential has taken the relaxation's first steps. No distortion of lower symmetry was looked for, except any that an order of spins or orbitals brings, so the crystal may be unstable against one.", "The crystal's relaxation began in space group C2/m with 2 atoms in the primitive cell, and ended within 0.03 Å of the higher symmetry of space group Fm-3m.", "The formation energy is relative to tetragonal In.", "Another structure of this formula, a measured one (COD 2100456) in space group I4/mmm, is level with the crystal, and has nearly the same volume.", "No moments survive from a start with parallel spins."]}, "run_times": {"relaxation_and_ground_state": ["The learned potential PET-MAD, first guess at the structure, which DFT may not use (2 atoms): 10 s on 4 vCPUs (AMD EPYC).", "r²SCAN single point, 3 runs (spin-polarised): from 4 s (1 atom, 7×7×7 k-mesh) to 6 s (2 atoms, 192 k-points) on 4 vCPUs (AMD EPYC), summing to 15 s.", "r²SCAN relaxation, 4 runs (2 atoms): from 8 s (1,728 k-points, 3 steps) to 27 s (1,728 k-points, 26 steps) on 16 vCPUs (AMD EPYC), summing to 63 s.", "r²SCAN relaxation, 4 runs: from 5 s (1 atom, 15×15×15 k-mesh, 5 steps) to 14 s (2 atoms, 675 k-points, 10 steps) on 4 vCPUs (AMD EPYC), summing to 36 s.", "r²SCAN single point with band energies (1 atom, 12×12×12 k-mesh, bands at 256 k-points): 5 s on 4 vCPUs (AMD EPYC).", "Together these used 21 vCPU-minutes."]}}